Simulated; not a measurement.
{"formula": "Sr2PdAlO6", "space_group": "R-3m", "property": "relaxed structure and formation energy", "method": {"name": "r²SCAN", "program": "dft", "known_error": "On oxides and halides in our tests, it missed measured formation enthalpies by 0.07 eV per atom and volumes by 1% on average. Its competing phases and elements may have used any of our builds. Put on one zero, their energies agreed within 0.13 meV per atom in nine of ten, but about one magnetic run in fifty ended in another state."}, "notes": ["A learned potential took the relaxation's first steps, and DFT finished it. No distortion of lower symmetry was looked for, except any that an order of spins or orbitals brings, so the crystal may be unstable against one.", "The hull is built from a list of measured and predicted phases of these elements, in the same method. Most of those were relaxed by a learned potential and then loosely by DFT, which in a few left the potential's cell as it was.", "In our tests the cohesive energies of 22 transition metals missed by 0.4 eV per atom on average, and a compound carries its elements' errors in proportion.", "The states at the Fermi level are averaged over about 0.1 eV.", "A label such as Sr1 counts that element's sites, in the structure's order.", "The formation energy is relative to fcc Sr (ferromagnetic in r²SCAN, unlike the real metal; the moments lower that metal by about 8 meV per Sr atom), fcc Pd (ferromagnetic in r²SCAN, unlike the real metal; the moments lower that metal by about 10 meV per Pd atom), fcc Al and O₂ molecules.", "Our list of phases has no other structure of this formula, so none was compared.", "Without a U, r²SCAN can turn an insulating oxide or halide with moments into a metal.", "r²SCAN can give a metal moments that are too large, or that the real one lacks, and can choose the wrong order."], "caution": "Some of these results are doubtful; see the notes after them.", "structure": {"cell": {"a": 5.512, "c": 27.669}, "sites": [["Sr", "6c", 0, 0, 0.1262], ["Sr", "6c", 0, 0, 0.2847], ["Pd", "6c", 0, 0, 0.4097], ["Al", "3a", 0, 0, 0], ["Al", "3b", 0, 0, 0.5], ["O", "18h", 0.1555, 0.8445, 0.457], ["O", "18h", 0.1599, 0.8401, 0.0387]], "relaxed_in": "r²SCAN", "before_relaxation": {"source": "a calculated one from the Alexandria database", "space_group": "R-3m", "cell": {"a": 5.581, "c": 28.096}, "sites": [["Sr", "6c", 0, 0, 0.1252], ["Sr", "6c", 0, 0, 0.2839], ["Pd", "6c", 0, 0, 0.4097], ["Al", "3a", 0, 0, 0], ["Al", "3b", 0, 0, 0.5], ["O", "18h", 0.1556, 0.8444, 0.4572], ["O", "18h", 0.1587, 0.8413, 0.0388]]}}, "values": {"formation_energy_eV_per_atom": -2.223, "energy_above_hull_meV_per_atom": 73, "cohesive_energy_eV_per_atom": 5.06, "band_gap_eV": 0.0, "states_at_fermi_level_per_eV_per_atom": 0.21, "unenhanced_sommerfeld_coefficient_mJ_per_K2_per_mol_of_atoms": 0.49, "density_g_per_cm3": 5.54, "volume_Å3_per_atom": 12.13, "magnetic_order": "ferromagnetic", "kind_of_order_is_decided_in_this_method": false, "net_moment_μB_per_formula_unit": 1.0, "dimensions_of_bonding": 3, "is_polar": false, "nearest_neighbours_Å": {"Al–O": 1.87, "Pd–O": 1.96, "Sr–O": 2.68}, "neighbours": {"Sr1 and Sr2": "12 O at 2.68 to 2.93 Å", "Pd": "6 O (3 at 1.96 and 3 at 1.98 Å) [PdO₆ octahedron, angles 81 to 94°]", "Al1": "6 O at 1.87 Å [AlO₆ octahedron]", "Al2": "6 O at 1.90 Å [AlO₆ octahedron, angles 85 to 95°]", "O1 and O2": "1 Al at 1.87 to 1.90 Å, 1 Pd at 1.96 to 1.98 Å (Al–O–Pd 80 to 177°) and 4 Sr at 2.68 to 2.93 Å"}, "shortest_distances_of_other_pairs_Å": {"Pd–Al": 2.5, "Sr–Pd": 3.27, "Sr–Al": 3.37, "Sr–Sr": 3.84}, "lowest_mixture_of_other_formulas": [{"formula": "Sr7Pd4O15", "space_group": "Pc", "share_of_atoms": 0.5, "formation_energy_eV_per_atom": -1.985, "structure_is_by_analogy": true}, {"formula": "SrAl2O4", "space_group": "P2_1", "share_of_atoms": 0.35, "formation_energy_eV_per_atom": -3.323, "structure_is_from": "the Materials Project"}, {"formula": "Sr2Pd3O8", "space_group": "C2/m", "share_of_atoms": 0.1, "formation_energy_eV_per_atom": -1.389, "structure_is_from": "Alexandria"}, {"formula": "O2", "space_group": "C2/m", "share_of_atoms": 0.05, "formation_energy_eV_per_atom": -0.028, "structure_is_from": "the Materials Project"}], "energy_above_that_mixture_meV_per_atom": 73}, "notes_on_the_results": {"notes": ["Through its 12 O, Sr1 shares faces with 7 Sr, 3 Pd and 4 Al, and corners with 9 Sr and 3 Pd. Through its 12 O, Sr2 shares faces with 7 Sr, 4 Pd and 3 Al, and corners with 9 Sr and 3 Al. Through its 6 O, Pd shares faces with 7 Sr and 1 Al, and corners with 3 Sr and 3 Al. Through its 6 O, Al1 shares faces with 8 Sr, and corners with 6 Pd. Through its 6 O, Al2 shares faces with 6 Sr and 2 Pd, and corners with 6 Sr.", "The magnetic order is undecided, since the lowest states are too close to rank with confidence.", "The Pd ions lie on a symmetry axis and, by a rough count from the net moment, may have their d level partly filled. Uniform strains that split it led to no clearly lower state, but no run started from a Jahn–Teller distortion that alternates from ion to ion. So r²SCAN could have missed a gap that needs such a distortion, or an order of the orbitals or charges.", "It has no gap, as the valence and conduction bands overlap, by at least 0.36 eV."]}, "run_times": {"relaxation_and_ground_state": ["The learned potential PET-MAD, first guess at the structure, which DFT may not use (20 atoms): 10 s on 4 vCPUs (Intel Xeon).", "r²SCAN single point, 8 runs (20 atoms): from 9 s (49 k-points, spin-polarised, light settings) to 30 s (108 k-points, spin-polarised, light settings) on 4 vCPUs, summing to 2.3 min.", "r²SCAN single point, 9 runs (spin-polarised): from 4 s (20 atoms, 128 k-points, light settings) to 23 s (40 atoms, 196 k-points) on 16 vCPUs (AMD EPYC), summing to 2.2 min.", "r²SCAN relaxation (20 atoms, 196 k-points, spin-polarised, 5 steps): 12 s on 16 vCPUs (AMD EPYC).", "r²SCAN single point with band energies, 5 runs (20 atoms, 392 k-points, spin-polarised): from 12 s (bands at 15 k-points) to 50 s (bands at 398 k-points) on 16 vCPUs, summing to 2.0 min.", "Together these used 82 vCPU-minutes."]}}